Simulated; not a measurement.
{"formula": "K3YAc2S6", "space_group": "C2/m", "property": "orbital make-up of the electronic states", "method": {"name": "r²SCAN+rVV10, with Löwdin's projections of the states", "program": "our DFT code", "known_error": "In our tests on 61 crystals, our DFT code and VASP agreed within 0.05 eV on a centre and 1 point on a share nine times in ten, but another choice of orbitals often changes a share by 10 to 60% of itself, and typically moves a centre by 0.1 eV, or by 0.3 for an early metal's d and 0.7 for a metal's p."}, "notes": ["Our DFT code projects the states on free atoms' orbitals, made orthogonal by Löwdin's method, and our own script averages over energy, so counts and shares are approximate.", "A shell's centre is the mean energy of the middle 80% of its filled states, over all its element's atoms, and its marks are the means around their 10% and 90% points. Its count includes its share of the bonds, so a formally empty shell has one too.", "Energies are from the valence-band top, and states are counted down to −12 eV, or −17 for K 3p, Y 4d, Ac 6d and S 3p. A shell may have gaps between its marks, so its centre is a mean and needn't be a level. Weight in a distant band can pull a mark far out, and the centre too.", "The shares of the highest filled and the lowest empty state are means over any states that are degenerate with them. Those within 0.3 eV can differ, since a flatter band nearby can outweigh that state.", "The rest of the states lies in shells that aren't named, such as most elements' outer s, or in no orbital, as between the atoms. Most metals' empty p shells aren't projected on, so their neighbours' counts and shares take in part of that weight.", "The d shells of Y and Ac are wide enough to take in part of the neighbours' states, so their weight in the filled states can be too high.", "The f shell of Ac is empty in the free atom, so its count is mixed in from other states, and its weight in the filled states depends much on the projection.", "The values leave out spin–orbit coupling.", "The remaining notes are on the crystal's structure and ground state.", "The gap in r²SCAN+rVV10 is typically 20 to 30% too narrow, by our tests."], "structure": {"cell": {"a": 7.422, "b": 12.858, "c": 7.697, "beta": 108.8}, "sites": [["K", "2a", 0, 0, 0], ["K", "4g", 0, 0.333, 0], ["Y", "2d", 0, 0.5, 0.5], ["Ac", "4h", 0, 0.1666, 0.5], ["S", "4i", 0.2572, 0, 0.7121], ["S", "8j", 0.2281, 0.343, 0.7132]], "relaxed_in": "r²SCAN+rVV10", "starting_structure": "a calculated one from the Alexandria database"}, "values": {"filled_shells": {"K 3p": {"electrons_per_atom": 6.0, "centre_eV": -12.43, "lower_mark_eV": -12.5, "upper_mark_eV": -12.3}, "Y 4d": {"electrons_per_atom": 1.7, "centre_eV": null, "lower_mark_eV": null, "upper_mark_eV": -0.7}, "Ac 6d": {"electrons_per_atom": 1.8, "centre_eV": null, "lower_mark_eV": null, "upper_mark_eV": -0.7}, "Ac 5f": {"electrons_per_atom": 0.5, "centre_eV": -1.76, "lower_mark_eV": -10.1, "upper_mark_eV": -0.2}, "S 3p": {"electrons_per_atom": 4.9, "centre_eV": -0.98, "lower_mark_eV": -2.0, "upper_mark_eV": -0.2}}, "shares_within_0.3_eV_of_the_valence_band_top_percent": {"S 3p": 90, "Ac 5f": 4, "Ac 6d": 2, "the rest": 4}, "shares_within_0.3_eV_of_the_conduction_band_bottom_percent": {"Ac 6d": 50, "Y 4d": 23, "S 3p": 8, "Ac 5f": 1, "the rest": 17}, "shares_of_the_highest_filled_state_percent": {"S 3p": 91, "Ac 5f": 7, "the rest": 2}, "shares_of_the_lowest_empty_state_percent": {"Ac 6d": 51, "Y 4d": 24, "S 3p": 7, "the rest": 18}}, "ground_state": {"method": "r²SCAN+rVV10", "program": "our DFT code", "energy_above_hull_meV_per_atom": 16, "magnetic_order": "none"}, "notes_on_the_results": {"notes": ["Part of Y 4d lies far down, among the s bands, which pull its lower mark down to −10.6 eV, and can pull its centre too, which comes out at −2.25 eV, so neither is given as a value.", "Part of Ac 6d lies far down, among the s bands, which pull its lower mark down to −10.9 eV, and can pull its centre too, which comes out at −2.94 eV, so neither is given as a value.", "The highest energy at which K 3p holds most of the states is −12.31 eV, and the next band begins 1.10 eV above that."]}, "run_times": {"this_property": ["Our DFT code, r²SCAN+rVV10 single point with density of states (12 atoms, 4×4×4 k-mesh, 648-point k-mesh for the density of states): 48 s on 16 vCPUs (Intel Xeon)."]}}